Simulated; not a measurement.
{"formula": "KDy(C2O4)(SO4)·H2O", "space_group": "P2_1/c", "property": "refractive index and optical absorption", "method": {"name": "r²SCAN+rVV10 by independent particles, moved to HSE06's gap, without excitons, local fields, phonons or spin–orbit coupling", "program": "our DFT code", "known_error": "We have no test with 4f electrons held in the core, and in our tests on 54 other crystals with direct gaps over 1.2 eV, it missed the refractive index measured below the gap by 3% on average."}, "notes": ["The 4f electrons of Dy are held in the core, so every transition from or to them is missing, and the real crystal can absorb light below these onsets.", "The remaining notes are on the crystal's structure and ground state.", "Dy is calculated as trivalent, with its 4f electrons held in the core, so their moment and levels are left out. Its PAW file is pslibrary's, regenerated with an added f projector that was set by agreement with VASP.", "The gap in r²SCAN+rVV10 is usually too narrow, but the 4f levels that are left out, above all Pr's and Tb's, can really lie inside a wide gap, and make the real one narrower still."], "structure": {"cell": {"a": 6.498, "b": 8.448, "c": 14.425, "beta": 112.99}, "sites": [["K", "4e", 0.0374, 0.1515, 0.3026], ["Dy", "4e", 0.3304, 0.244, 0.5858], ["H", "4e", 0.0344, 0.0368, 0.9213], ["H", "4e", 0.2695, 0.0334, 0.9172], ["C", "4e", 0.3659, 0.5332, 0.733], ["C", "4e", 0.4113, 0.0376, 0.7791], ["S", "4e", 0.2636, 0.6656, 0.0274], ["O", "4e", 0.0531, 0.7427, 0.961], ["O", "4e", 0.1766, 0.0931, 0.945], ["O", "4e", 0.2168, 0.052, 0.1707], ["O", "4e", 0.2466, 0.0068, 0.5034], ["O", "4e", 0.2625, 0.1278, 0.723], ["O", "4e", 0.3024, 0.6891, 0.1336], ["O", "4e", 0.3482, 0.6088, 0.804], ["O", "4e", 0.3942, 0.554, 0.3449], ["O", "4e", 0.4502, 0.7365, 1.0073]], "relaxed_in": "r²SCAN+rVV10", "starting_structure": "a calculated one from the Materials Project"}, "values": {"refractive_index_at_long_wavelengths": 1.64, "electronic_permittivity": 2.7, "refractive_index_at_589_nm": 1.66, "refractive_index_at_589_nm_by_polarisation": {"at 4° from a": 1.64, "along b": 1.66, "nearly perpendicular to the ab plane": 1.68}, "birefringence_at_long_wavelengths": 0.041, "birefringence_at_589_nm": 0.047, "abbe_number": 58, "onset_of_direct_absorption_at_1_per_μm_eV": 5.21, "onset_above_band_gap_eV": 0.16, "onset_of_direct_absorption_at_10_per_μm_eV": 6.46, "direct_absorption_at_589_nm_per_μm": 0, "efficiency_of_an_ideal_solar_cell_0.5_μm_thick_by_direct_absorption_percent": 0.0}, "ground_state": {"method": "r²SCAN+rVV10", "program": "our DFT code", "energy_above_hull_meV_per_atom": 14, "magnetic_order_without_4f_moments": "none"}, "notes_on_the_results": {"notes": ["Every transition is moved up by 1.30 eV, which makes the least direct gap 5.06 eV, as in HSE06. That is also its band gap.", "The transition across r²SCAN+rVV10's least direct gap, at Γ, is forbidden or nearly so: its Kane energy 2|p|²/m is under 0.01 eV. The first transition at that point whose mean Kane energy is 1 eV or more lies 1.51 eV higher.", "Some polarisation reaches 1 per μm at 5.19 eV, and at 5.45 eV all of them do, a spread of 0.27 eV. The first polarisation lies along b and the last at 16° from a, 90° apart.", "Up to 12 eV, the mean ε₂, smoothed by 0.1 eV, has 5 peaks, of which the lowest in energy and the most prominent are 0.44 at 5.7 eV, 1.7 at 7.0 eV, 2.7 at 9.6 eV and 3.2 at 10.2 eV.", "The onsets share the error of HSE06's gap. In our tests on crystals other than halides to which it gave 4 to 6 eV, HSE06 missed 14 measured band gaps by 0.4 eV on average, nearly always too narrow, and 28 edges of absorption by as much, either way."]}, "run_times": {"this_property": ["Our DFT code, HSE06 single point with band energies (64 atoms, 12 k-points, bands at 6 k-points): 7.7 min on 32 vCPUs (AMD EPYC).", "Our DFT code, r²SCAN+rVV10 single point with independent-particle optics (64 atoms, 30 k-points, 367 bands, k·p interpolation between the k-points): 98 s on 16 vCPUs (AMD EPYC).", "Our DFT code, r²SCAN+rVV10 single point with independent-particle optics (64 atoms, 30 k-points, 1 k-point for the optics, 121 empty bands): 66 s on 16 vCPUs (AMD EPYC).", "Together these used 4.8 vCPU-hours."]}}